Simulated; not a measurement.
{"step": "CHNH* → CNH* + H*", "face": "Ni₂Al₃(10-11)", "about": "Part of a network of reactions for the thermal atomic layer deposition of Ni2Al3 on itself. The slab was cut from the crystal at rev-vdW-DF2's lattice (a = 4.023, c = 4.895 Å), and is 8.5 Å thick, with its lowest 56% of atoms held and Al outermost. In rev-vdW-DF2 it had the lowest surface energy of 27 endings of 9 low-index faces that aren't polar, each in its smallest cell, at chemical potentials midway between those of the film's equilibria with its two neighbouring solids. In rev-vdW-DF2's tests of this slab with Cl, CO and an adatom, a finer k-mesh than the energies' moved an energy of adsorption by up to 0.01 eV (0.9%), a wider cell (where the site was the same) by 0.01 eV (0.9%), and more held layers by 0.04 eV (2.9%), where the percentages are of those energies' mean size.", "method": "Plane-wave PAW DFT in our DFT code. rev-vdW-DF2 made the structures and vibrations, from starts that learned potentials proposed, and r²SCAN+rVV10, optB88-vdW and RPBE are single points on those structures. optB88-vdW is close kin to rev-vdW-DF2, so their agreement shows little, and RPBE has no dispersion, so it binds large fragments too weakly. A star marks what is adsorbed. Each fragment is alone in its cell on a clean face, where a film that grows is crowded and rough. Energies are electronic, with no zero-point energy unless they say so. The slab is Al60Ni30, with its lowest 50 atoms held, in a cell of 1.21 nm² by 25 Å, with a dipole correction. Its k-mesh is 2×2 shifted for structures and 3×3 for energies, which are extrapolated from a Gaussian smearing of 0.2 eV. Each energy had a search for lower electronic states. rev-vdW-DF2's also tested for a magnet, and the other methods have spin only where it found one. Wavenumbers are with the slab held still, so by the reduced mass the stretch of a bond to one of its atoms is too low, by up to about half where that atom is much the lighter. Reactants and products are each at their lowest found, and apart, from runs that aren't among those timed here. Atoms count as bonded within 1.22 times the sum of their covalent radii plus 0.1 Å, and hollows of different stacking aren't told apart.", "search": "The learned potential PET-MAD began 18 scans and 40 guesses with the bonds half made, and refined the lowest, which it also tried at 24 other places. Another learned potential climbed from 32 copies of the lowest tops. DFT tried 4 of the lowest paths, and a lower one may exist. Moves between sites and conformers are taken to be faster than the step. One calculator jumped between all these structures, which is the likely cause of any warning on its trajectory's energy.", "known_errors": ["Against 15 barriers of small molecules on Ru, Rh, Ir and NiAl, derived from measurements (three are those of functionals that match molecular beams, one of them RPBE), the mean absolute error was 0.41 eV (46% of the mean size) in rev-vdW-DF2, 0.50 (55%) in r²SCAN+rVV10, 0.35 (39%) in optB88-vdW and 0.16 (18%) in RPBE. On average rev-vdW-DF2 put the 7 from the gas 0.56 eV (77%) too low, the 5 splittings on the surface 0.29 eV (31%) too low and the 3 recombinations 0.28 eV (22%) too high. In rev-vdW-DF2, 29 differences between them of over 0.2 eV (0.87 on average) were 58% off, and 86% had the right sign. So rev-vdW-DF2 missed our pass mark (0.2 eV and 25%, with differences under 50% off and 85% right in sign). RPBE met it. Trends between faces are barely tested. No measured case had a halogen, a precursor or a large ligand, or was on Mo or a silicide.", "A random 162 steps were searched again on PET-MAD alone, about three times as hard and from another seed. In rev-vdW-DF2 its top was over 0.1 eV lower (about 14% of a typical barrier) in 24, and that much higher in 11. Only 10 of the lower ones were converged saddles that lead to the products, and those were at most 0.5 eV lower.", "As a test of the program alone, VASP made r²SCAN+rVV10 single points on the same structures for 1099 steps of smaller fragments without spin. Its barriers differed from our DFT code's by a mean 0.004 eV (0.6% of their mean size), and by at most 0.03."], "outcome": "The top is a saddle that was converged on DFT's forces, with a negative curvature along its mode. DFT relaxations from its two sides gave the structures before and after it. Those could stop at 0.05 eV/Å, so either may be a shelf and no true minimum.", "top_above_the_reactants_eV": {"rev-vdW-DF2": 2.04, "r²SCAN+rVV10": 2.15, "optB88-vdW": 2.04, "RPBE": 2.07, "range": "0.11 eV, 5% of their mean size (0.11 eV without RPBE)"}, "reaction_energy_eV": {"rev-vdW-DF2": 0.86, "r²SCAN+rVV10": 0.85, "optB88-vdW": 0.84, "RPBE": 0.84, "range": "0.02 eV, 2% of their mean size (0.02 eV without RPBE)", "signs": "agree"}, "rates": {"about": "By transition-state theory, at kT/h over the highest in free energy of the top and the two sides, with no tunnelling, diffusion or count of equivalent paths. Where two fragments meet, a constant is per site, and is to be multiplied by both coverages. The adsorbate's atoms vibrate harmonically on a rigid slab, with imaginary modes and those under 50 cm⁻¹ raised to that, which understates the entropy of what is loosely bound.", "°C": [200, 300, 400], "forward": {"rev-vdW-DF2_zero_point_change_to_the_top_eV": -0.18, "rev-vdW-DF2_prefactor_over_the_top_at_300_°C_per_s": "1.9e+13", "log10_rate_constant_per_s": {"rev-vdW-DF2": [-6.6, -3.0, -0.5], "r²SCAN+rVV10": [-7.7, -4.0, -1.3], "optB88-vdW": [-6.6, -3.0, -0.5], "RPBE": [-6.9, -3.3, -0.8], "range": [1.1, 1.0, 0.8], "range_without_RPBE": [1.1, 1.0, 0.8]}}, "backward": {"rev-vdW-DF2_zero_point_change_to_the_top_eV": -0.04, "rev-vdW-DF2_prefactor_over_the_top_at_300_°C_per_s": "8.2e+12", "log10_rate_constant_per_s": {"rev-vdW-DF2": [0.8, 2.9, 4.5], "r²SCAN+rVV10": [-0.6, 1.8, 3.5], "optB88-vdW": [0.5, 2.7, 4.2], "RPBE": [0.2, 2.4, 4.0], "range": [1.4, 1.1, 1.0], "range_without_RPBE": [1.4, 1.1, 1.0]}}}, "in_rev-vdW-DF2": {"apart": {"CHNH*": "C to 2 Al; N to 2 Al", "CNH*": "C to 4 Al; N to 2 Al", "H*": "H to 1 Al"}, "along_the_path": {"before": {"eV_against_the_top_on_the_structures_mesh": -2.0, "parting_C1–H2_Å": 1.1, "bonded": "C to 2 Al; N to 2 Al"}, "top": {"eV_against_the_top_on_the_structures_mesh": 0.0, "parting_C1–H2_Å": 2.0, "bonded": "C to 3 Al; H to 1 Al; N to 2 Al"}, "after": {"eV_against_the_top_on_the_structures_mesh": -0.71, "parting_C1–H2_Å": 2.97, "bonded": "C to 4 Al; H to 1 Al; N to 2 Al"}}, "at_the_top": {"bonds_to_the_slab_Å": {"C1–Al(s)": [1.94, 2.05, 2.28], "H2–Al(s)": [1.68], "N3–Al(s)": [1.98, 2.02]}, "own_bonds_Å": {"C1–N3": 1.41, "N3–H4": 1.03}, "bader_charge_e": -2.75, "bader_charges_e": {"C1": -1.04, "H2": -0.53, "N3": -1.56, "H4": 0.37}, "work_function_eV": {"clean": 3.87, "with_it": 3.84}, "largest_move_of_a_slab_atom_Å": 0.26, "wavenumbers_cm-1": "696i 277 340 357 407 452 462 674 1095 1142 1508 3270", "structure_Å": "C1 0.00 0.00 0.97; H2 1.10 1.47 1.76; N3 0.54 -1.23 1.41; H4 0.36 -1.53 2.37; Al(s) -1.53 0.76 0.06; Al(s) 1.22 1.39 0.09; Al(s) -0.68 -1.93 -0.04; Al(s) 2.01 -1.40 0.10"}}, "run_times": ["a search for a fragment's poses with the learned potential PET-MAD (94 atoms): 176 s on 16 vCPUs (AMD EPYC).", "a search for a step's saddles with the learned potential PET-MAD (94 atoms): 893 s on 16 vCPUs (Intel Xeon).", "rev-vdW-DF2 search for a saddle and its ends in our DFT code, with the learned potential PET-MAD choosing the steps, 2 runs (94 atoms): 330 to 670 s each on 16 vCPUs (AMD EPYC).", "rev-vdW-DF2 relaxation of a slab in our DFT code (90 atoms): 31 s on 16 vCPUs (AMD EPYC).", "rev-vdW-DF2 single point on a slab in our DFT code, with a search for lower electronic states, 3 runs (90 to 94 atoms): 43 to 650 s each on 16 vCPUs (AMD EPYC, Intel Xeon).", "r²SCAN+rVV10 single point on a slab in our DFT code, with a search for lower electronic states, 2 runs (90 to 94 atoms): 135 to 191 s each on 16 vCPUs (AMD EPYC, Intel Xeon).", "optB88-vdW single point on a slab in our DFT code, with a search for lower electronic states, 2 runs (90 to 94 atoms): 32 to 69 s each on 16 vCPUs (AMD EPYC).", "RPBE single point on a slab in our DFT code, with a search for lower electronic states, 2 runs (90 to 94 atoms): 42 to 52 s each on 16 vCPUs (AMD EPYC, Intel Xeon).", "searches for saddles and their ends with a learned potential, and not DFT (94 atoms): 23 s on one shared H100.", "rev-vdW-DF2 force constants of an adsorbate by finite differences in our DFT code (94 atoms): 417 s on 16 vCPUs (Intel Xeon)."]}